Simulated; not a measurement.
{"formula": "Fe6ZnInN2", "space_group": "R-3m", "property": "magnetic ground state among collinear orders", "method": {"name": "r²SCAN", "program": "dft", "known_error": "On metals of V to Ni other than oxides and halides in our tests, it told rightly whether a magnet has a net moment or is an antiferromagnet in 82 of 96, made strong magnets' net moments 14% too large on average, and gave moments to 13 of 22 that have no magnetic order. Its competing phases and elements may have used any of our builds. Put on one zero, their energies agreed within 0.13 meV per atom in nine of ten, but about one magnetic run in fifty ended in another state."}, "notes": ["The moments are spins alone, and a site's is that within a sphere whose radius is about 0.4 of its atom's shortest bond.", "A label such as Fe1 counts that element's sites, in the structure's order.", "Moments that are too large can reverse the polarisation's sign, as they do in iron.", "In our tests r²SCAN made most magnetic metals' net moments too large, a few by over half. A weak moment can be several times too large, and even a large one may not be real."], "caution": "Some of these results are doubtful; see the notes after them.", "values": {"magnetic_order": "ferrimagnetic", "kind_of_order_is_decided_in_this_method": true, "net_moment_μB_per_formula_unit": 0.32, "magnetisation_T": 0.032, "site_moments_μB": {"Fe1": 2.38, "Fe2": -2.28}, "spin_polarisation_at_fermi_level_percent": -19, "list_of_orders": [{"order": "parallel spins", "energy_meV_per_magnetic_atom": 0}, {"order": "the ground state's order (spins opposed in half of the Fe–Fe pairs at 2.72 Å, all of the other Fe–Fe pairs at 3.85 Å and all of the bridged Fe–Fe pairs at 3.85 Å)", "energy_meV_per_magnetic_atom": 17.1}, {"order": "spins opposed in 2/3 of the Fe–Fe pairs at 2.72 Å, none of the other Fe–Fe pairs at 3.85 Å and none of the bridged Fe–Fe pairs at 3.85 Å", "energy_meV_per_magnetic_atom": 26}]}, "structure": {"cell": {"a": 5.387, "c": 13.877}, "sites": [["Fe", "9d", 0.5, 0, 0.5], ["Fe", "9e", 0.5, 0, 0], ["Zn", "3a", 0, 0, 0], ["In", "3b", 0, 0, 0.5], ["N", "6c", 0, 0, 0.2502]], "relaxed_in": "r²SCAN", "starting_structure": "a calculated one, made by putting other elements into a structure from the Materials Project or the Crystallography Open Database and relaxing it with the learned potential PET-OMat"}, "ground_state": {"method": "r²SCAN", "program": "dft", "energy_above_hull_meV_per_atom": 65}, "notes_on_the_results": {"notes": ["By their coarse meshes of k-points, the list's energies can be several meV off.", "The polarisation is averaged over about 0.1 eV, and is negative since it favours the minority spin.", "The crystal's relaxation began in space group Fm-3m with 10 atoms in the primitive cell, and didn't keep that symmetry.", "Spins are parallel out to 2.69 Å, and opposed in all of the Fe1–Fe2 pairs at 2.79 Å and in all at 3.88 Å. The pairs that N bridges at over 140° are Fe–N–Fe at 3.88 Å (180°), all opposed.", "This is the lowest state found from 14 collinear starts. The list's distances and energies, per Fe, are from rougher runs with fewer k-points, on the structure relaxed from parallel spins. With the two compared states relaxed and with the full k-points, this state lies 4.9 meV per Fe below parallel spins. The list leaves out further states, from +46 up.", "This order ends lower than in the list, after a relaxation that strains the crystal by up to 4.1%."]}}